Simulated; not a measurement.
{"property": "capture of carriers at a defect's level", "host": "4H-SiC", "formula": "SiC", "space_group": "P6_3mc", "defect": "an interstitial O next to an interstitial O", "symbol": "O_i–O_i", "level": "(+1/0)", "method": "Every value is calculated by DFT, and not measured, in our plane-wave PAW DFT code. Each is under its method's name: the screened hybrid HSE06; DD-r²SCAN, which is r²SCAN with a share of 1/ε∞ = 0.151 of unscreened exact exchange; the middle-range hybrid HISS; or plain r²SCAN, whose gap is too narrow. The cell has 160 sites, on r²SCAN's lattice, with a shifted 2×2×2 k-mesh and smooth cutoffs centred on 510 eV (HSE06 and HISS) and 540 eV (DD-r²SCAN and r²SCAN). Each charge's start came from a search of many sites, shapes and spins in r²SCAN and HSE06, on an earlier build, or from further HSE06 relaxations that bettered it. HSE06 relaxed those starts. To find two states that a downhill path joins, one charge's structure is then given the other charge and relaxed. Each method relaxed both states at those spins, and followed each along the line through the minima, with closed shells kept unpolarised. Lower electronic states were searched for at both minima's structures, and not at the other points. The points take a looser SCF tolerance than the default, which moved a test's energy by under 0.2 meV. Where the carrier leaves its orbital on the defect, the difference of the two curves is extended as a straight line. Levels have Kumagai and Oba's correction (Phys. Rev. B 89, 195205), and count from that method's own band edges. The ions beyond the cell are added, as a second vibration that a point charge displaces, to the relaxation energies, Huang–Rhys factors, light, barriers and cross-sections. Cross-sections follow Alkauskas, Yan and Van de Walle (Phys. Rev. B 90, 075202), on each method's anharmonic curves. All take HSE06's electron–phonon coupling with the bands within 26 meV of the edge, uncorrected for the cell's charge, and a point charge's Sommerfeld factor at HSE06's harmonic mean mass. That analysis is by our own code. There is no spin–orbit coupling, dispersion term, vibrational entropy or narrowing of the gap by vibrations.", "lab_check": {"result": "This kind missed most of the marks that were set before it was compared with measurements. Only its levels passed. The figures are HSE06's, mostly for Si, Ge and GaN, and no gate oxide or silicon nitride was checked.", "levels": "Passed in HSE06 and DD-r²SCAN, and missed in the other two. 55 of 57 were found, and missed by 0.13 eV on average (10% of the gap), and by up to 0.67. DD-r²SCAN's missed by 0.13, HISS's by 0.18 and r²SCAN's by 0.28. Differences within a host missed by 0.14 eV, which is 90% of their mean size, though those over 0.2 eV had the right sign in 93% of pairs. The only three in oxides (Ga₂O₃ and ZnO) were all about 0.4 eV too shallow (34 to 71% of their depth). HSE06's gaps of GaN and AlN are 8% too narrow, and the other hybrids' 5 to 16% too wide. Oxides' gaps may be further off.", "relaxation_energies": "Missed. 20 were too large by 0.17 eV on average (53% of the measured mean), as an offset and not a factor, and the other hybrids' were larger still. In GaN about 0.07 eV of that comes from how the measured ones are defined. Changes within a host were good to 28%, and those over 0.1 eV had the right sign in 96% of pairs. Ten phonon energies were 37% too low, largely as they leave out the ions beyond the cell.", "light": "Missed. All 16 energies were too low, by 0.45 eV on average (17%; DD-r²SCAN's missed by 12% and HISS's by 11%) and by up to 1.3 in ZnO, though changes over 0.2 eV within a host all had the right sign. Ten widths in GaN were within 11% on average, but their order was unreliable.", "cross_sections": "Missed badly. 30 of 44 got a value. The 16 that release under three times their relaxation energy were off by a median factor of 10, and by up to 10⁵. The other 14 were off by a median factor of about 6,000, and by up to 10¹⁰ or more, nearly all too low, as were all 7 at attractive centres.", "barriers": "Missed. The cross-sections' own had a value for only 11, which missed by 0.02 eV on average, or as much as their size. Of the 16 classical barriers on the curves, 8 were under 0.1 eV, and the rest were 0.12 to 2.3 eV. So a high barrier or a small cross-section here doesn't show that the real capture is slow."}, "known_error": "A random sample, of 69 levels of 25 defects, was repeated in HSE06 in a cell about twice as large, at one k-point. In gaps over 2 eV the levels moved by 0.3% of the gap on average, the relaxation energies by 1.5% of their mean and the barriers by 5% of theirs. In narrower gaps those were 1.3%, 7% and 27%, the last mostly in a few cases. Cross-sections typically moved under twofold, but at worst by over 10⁵ (in Ge). By the later, fuller set of those repeats, about one in nine distances between the minima, and one in seven Huang–Rhys factors, moved by 10% or more. Searching 26 crossings in all coordinates changed their barriers by about 20% of their mean, and lowered 5 by over 0.1 eV. In a small cell, VASP's HSE06 repeated 172 sums of the two relaxation energies to 0.3% of their mean in the wider gaps, and to 0.5% in the narrower. In one more it ended in another electronic state, and was 55% higher. A barrier that rests on an extended curve is rough. Searching 61 defects again, with three times the random moves, found a lower state at 7 of their 183 stable charges (4%).", "definitions": "Q is the mass-weighted distance along the straight line from the higher charge's minimum (x = 0) to the lower's (x = 1). A charge's relaxation energy is its energy at the other's structure above its own minimum. Its phonon energy is from the cell's curvature along Q about that minimum, and its Huang–Rhys factor counts the phonons in its relaxation. A barrier on the curves is the least classical energy at which the two states meet, with the carrier at its band's edge. Tunnelling or a crossing off the line can make a real activation energy far lower, and a repulsive centre's field adds to it. Marcus's is (released − λ)²/4λ, for the mean relaxation energy λ, where the two are within twofold. A capture is inverted if it releases more than the final charge's relaxation energy. Light's energies are vertical ones, between the level and that band's edge. They're given where they lie in the gap and both charges keep the carrier on the defect, and don't show that it glows. A width is at half height, for a Gaussian. It takes one vibration along the line for all those in the cell, and so is narrower than they would give wherever soft and stiff ones both take part. A cross-section is for direct capture by many phonons alone, into one final structure, and is the coefficient over √(3kT/m), with the density-of-states mass. It leaves out capture through excited or hydrogen-like states, other vibrations, Auger capture and light, so a real one can be far larger. The carrier is taken to be in its band, though many oxides trap holes by themselves. A host's atom between the sites, with an empty site beside it, has sometimes just swung aside by about 1 Å, with its bonds whole. A small v is a vacancy.", "notes_with_values_in_HSE06_unless_they_name_another_method": ["Some of these results are doubtful; see the notes after them."], "band_gap_eV": {"HSE06": 3.14, "DD-r²SCAN": 3.5, "HISS": 3.68, "r²SCAN": 2.61}, "level_above_valence_band_eV": {"HSE06": 1.16, "DD-r²SCAN": 1.37, "HISS": 1.56, "r²SCAN": 0.82}, "distance_between_the_minima_u½Å": {"HSE06": 3.23, "DD-r²SCAN": 3.19, "HISS": 3.23, "r²SCAN": 3.19}, "longest_move_of_an_atom_Å": {"HSE06": 0.35, "DD-r²SCAN": 0.35, "HISS": 0.35, "r²SCAN": 0.35}, "part_of_each_relaxation_energy_from_ions_beyond_the_cell_eV": 0.09, "states": [{"charge": 1, "net_spin_μB": 1, "structure_in_HSE06": "One O lies between the sites, with 1 C at 1.41 Å and 1 Si at 1.58 Å. One O lies 0.89 Å from a 4-fold site of C, with 1 C at 1.39 Å and 2 Si at 1.70 to 1.71 Å. Those two atoms are 2.29 Å apart. Of the host's other atoms, these have drawn apart: Si–C from 1.89 to 2.52 Å, Si–C from 1.89 to 2.61 Å and Si–C from 1.90 to 2.71 Å.", "relaxation_is_a_rough_one_from_an_extended_curve_in": "HSE06, DD-r²SCAN and r²SCAN", "relaxation_energy_eV": {"HSE06": 1.47, "DD-r²SCAN": 1.55, "HISS": 1.7, "r²SCAN": 1.34}, "phonon_energy_meV": {"HSE06": 39, "DD-r²SCAN": 41, "HISS": 42, "r²SCAN": 39}, "Huang_Rhys_factor": {"HSE06": 36.0, "DD-r²SCAN": 37.0, "HISS": 39.0, "r²SCAN": 33.0}}, {"charge": 0, "net_spin_μB": 0, "structure_in_HSE06": "One O lies between the sites, with 1 C at 1.41 Å and 1 Si at 1.58 Å. One O lies between the sites, with 1 C at 1.44 Å and 2 Si at 1.59 to 1.75 Å. Those two atoms are 2.23 Å apart. Of the host's other atoms, these have drawn apart: Si–C from 1.89 to 2.72 Å and Si–C from 1.90 to 2.66 Å.", "relaxation_energy_eV": {"HSE06": 1.41, "DD-r²SCAN": 1.44, "HISS": 1.5, "r²SCAN": 1.34}, "phonon_energy_meV": {"HSE06": 56, "DD-r²SCAN": 57, "HISS": 58, "r²SCAN": 56}, "Huang_Rhys_factor": {"HSE06": 24.0, "DD-r²SCAN": 24.0, "HISS": 25.0, "r²SCAN": 23.0}}], "electron_capture": {"reaction": "O_i–O_i(+1) + e⁻ → O_i–O_i(0)", "centre": "attractive", "energy_released_eV": {"HSE06": 1.98, "DD-r²SCAN": 2.13, "HISS": 2.12, "r²SCAN": 1.78}, "barrier_on_the_curves_eV": {"DD-r²SCAN": "not found, as the level stops moving"}, "Marcus's_barrier_eV": {"HSE06": 0.05, "DD-r²SCAN": 0.07, "HISS": 0.04, "r²SCAN": 0.04}, "emitted_light_eV": {"HSE06": 0.57, "DD-r²SCAN": 0.69, "HISS": 0.62, "r²SCAN": 0.44}, "its_width_at_0_K_eV": {"HSE06": 0.35, "DD-r²SCAN": 0.36, "HISS": 0.37, "r²SCAN": 0.33}, "doubts_on_the_cross_section": "An attractive centre often captures much faster through its hydrogen-like states.", "direct_multiphonon_cross_section_at_300_K_cm²": {"HSE06": 3.9e-17, "HISS": 2.8e-17, "r²SCAN": 1.5e-16}, "its_range_among_the_hybrids_in_decades": 0.1, "in_HSE06": {"coupling_eV_per_u½Å": 0.037, "coupling_taken_at": "O_i–O_i(+1)", "Sommerfeld_factor_at_300_K": 9.5, "coefficient_at_300_K_cm³_per_s": 7.6e-10, "cross_section_cm²": {"150 K": 4.3e-17, "450 K": 4.9e-17}, "its_activation_energy_near_300_K_eV": 0.01}}, "hole_capture": {"reaction": "O_i–O_i(0) + h⁺ → O_i–O_i(+1)", "centre": "neutral", "energy_released_eV": {"HSE06": 1.16, "DD-r²SCAN": 1.37, "HISS": 1.56, "r²SCAN": 0.82}, "barrier_rests_on_an_extended_curve_in": "HSE06, DD-r²SCAN and r²SCAN", "barrier_on_the_curves_eV": {"HSE06": 0.03, "DD-r²SCAN": 0.01, "HISS": 0.01, "r²SCAN": 0.09}, "Marcus's_barrier_eV": {"HSE06": 0.01, "DD-r²SCAN": 0.0, "HISS": 0.0, "r²SCAN": 0.05}, "absorbed_light_that_frees_the_carrier_eV": {"HSE06": 2.57, "DD-r²SCAN": 2.81, "HISS": 3.06, "r²SCAN": 2.16}, "doubts_on_the_cross_section": "The coupling along the line is very weak, as it is where symmetry forbids it, so other vibrations, or a band just past the edge, may carry the capture.", "direct_multiphonon_cross_section_at_300_K_cm²": {"HSE06": 3.8e-17, "DD-r²SCAN": 7e-17, "HISS": 8.3e-17, "r²SCAN": 4.6e-18}, "its_range_among_the_hybrids_in_decades": 0.3, "in_HSE06": {"coupling_eV_per_u½Å": 0.0018, "coupling_taken_at": "O_i–O_i(+1)", "Sommerfeld_factor_at_300_K": 1.0, "coefficient_at_300_K_cm³_per_s": 3.5e-10, "cross_section_cm²": {"150 K": 5e-17, "450 K": 3.2e-17}, "its_activation_energy_near_300_K_eV": -0.01}}, "agreement_between_methods": {"the_level_lies": {"in the gap's lower half": "HSE06, DD-r²SCAN, HISS and r²SCAN"}, "the_lower_barrier_on_the_curves_is": {"the hole's": "HSE06, HISS and r²SCAN"}, "the_electron's_capture_is": {"inverted": "HSE06, DD-r²SCAN, HISS and r²SCAN"}, "the_hole's_capture_is": {"not inverted": "HSE06, DD-r²SCAN, HISS and r²SCAN"}, "range_of_λ_among_the_hybrids_as_percent_of_its_mean": 10}, "atoms_in_HSE06": {"orbital_that_takes_the_carrier": "By Löwdin's projections at x = 0.5 and one k-point, which can make like atoms differ, it has 56% on C1 (mostly p), 7% on C5 (mostly p) and 6% on O1 (mostly p), and 5% on the half of the atoms that is furthest from the defect.", "bonds_and_near_distances_that_change_most_Å_from_+1_to_0": ["Si2–C1 2.523 → 1.893", "Si1–O1 1.697 → 1.592", "Si4–C5 1.926 → 1.843", "C4–Si2 1.837 → 1.913", "Si2–C3 1.837 → 1.912", "C1–O1 1.388 → 1.435"], "columns": "atom | place at x = 0, in Å from the defect's middle | move to x = 1, in Å | moments at x = 0 and 1, in μB | Bader charges likewise", "nearest_atoms": ["O1 | -0.29 -0.17 -1.09 | 0.28 0.16 0.04 | 0.07 0.00 | -1.58 -1.54", "O2 | 0.29 0.17 1.09 | 0.03 0.01 0.05 | 0.04 0.00 | -1.46 -1.46", "C1 | -1.27 -0.73 -0.29 | 0.07 0.04 -0.34 | 0.55 0.00 | -0.92 -1.56", "C2 | 0.69 0.40 2.43 | 0.01 0.01 0.05 | 0.01 0.00 | -1.56 -1.58", "Si1 | 0.99 0.57 -0.26 | 0.13 0.07 0.12 | 0.02 0.00 | 3.08 3.09", "Si2 | -0.72 -0.42 -2.73 | -0.17 -0.10 0.24 | 0.02 0.00 | 2.97 2.95", "Si3 | -0.88 -0.51 2.86 | 0.01 0.00 -0.01 | 0.01 0.00 | 2.89 2.89", "C3 | -0.79 1.39 -3.08 | -0.05 -0.07 0.05 | 0.00 0.00 | -2.87 -2.83", "C4 | 0.80 -1.38 -3.08 | -0.08 -0.01 0.05 | 0.00 0.00 | -2.87 -2.83", "C5 | -2.32 -1.34 -2.95 | -0.11 -0.06 -0.12 | 0.02 0.00 | -2.84 -2.87", "Si4 | -2.36 -1.36 -4.88 | -0.03 -0.01 -0.04 | 0.01 0.00 | 2.84 2.87"]}, "curves_in_HSE06": {"columns": "x | Q in u½Å | the cell's energy in eV above its own minimum, of O_i–O_i(+1) | of O_i–O_i(0). Brackets mark a point that the curve leaves out, as one charge's electrons are changing their state there or before it, and a dash one that wasn't obtained.", "points": ["-1.05 | -3.38 | 2.589 | 4.516", "-0.78 | -2.51 | 1.402 | 3.271", "-0.52 | -1.69 | 0.615 | 2.393", "-0.29 | -0.94 | 0.182 | 1.822", "0.00 | 0.00 | 0.000 | 1.322", "0.25 | 0.81 | 0.109 | 0.956", "0.50 | 1.61 | 0.387 | 0.562", "0.75 | 2.42 | 0.789 | 0.185", "1.00 | 3.23 | (1.305) | 0.000", "1.23 | 3.98 | (1.706) | 0.267", "1.34 | 4.32 | – | 0.629", "1.48 | 4.77 | – | 1.444", "1.61 | 5.19 | – | 2.655"]}, "host_crystal": {"primitive_cell_Å": ["3.0779 0.0000 0.0000", "-1.5390 2.6655 0.0000", "0.0000 0.0000 10.0772"], "supercell_matrix": [[0, 4, 0], [2, -1, -1], [-5, -2, 0]], "nearest_image_Å": 12.3, "means_over_directions_in_r²SCAN": {"optical_permittivity": 6.64, "static_permittivity": 10.0, "mean_longitudinal_optical_phonon_meV": 121}, "masses_of_one_band_and_valley_in_HSE06": {"electron": {"density_of_states": 0.35, "harmonic_mean": 0.34}, "hole": {"density_of_states": 1.6, "harmonic_mean": 0.68}}}, "notes_on_the_results": {"notes_with_values_in_HSE06_unless_they_name_another_method": ["O_i–O_i(+1) is never the lowest charge (a negative U), by at least 0.20 eV: +2 and 0 are equal at 0.54 eV from the valence band's edge.", "This O_i–O_i(0) lies 0.81 eV above the lowest that was found at that charge, and so is metastable. The level between the two charges' lowest states is at 0.35 eV from the valence band's edge.", "In DD-r²SCAN the level stops moving along the line before it reaches the conduction band. An excited state, which an extended curve may follow, or other motions could still take it there, so this doesn't show that electrons are captured slowly."]}, "run_times": ["HSE06 relaxation and search for lower electronic states in our DFT code, 4 runs (162 atoms): 24 to 32 s each on one H100.", "HSE06 in our DFT code: both charges' relaxations, the points of both curves, and the searches for lower electronic states (162 atoms): 191 s on one H100.", "HSE06 relaxation of the perfect supercell, and band edges in the primitive cell, in our DFT code (160 atoms): 17 s on one H200.", "HSE06 electron–phonon couplings with the band edges in our DFT code (162 atoms): 143 s on one H100.", "DD-r²SCAN in our DFT code: both charges' relaxations, the points of both curves, and the searches for lower electronic states (162 atoms): 285 s on one H100.", "DD-r²SCAN relaxation of the perfect supercell, and band edges in the primitive cell, in our DFT code (160 atoms): 22 s on one H200.", "HISS in our DFT code: both charges' relaxations, the points of both curves, and the searches for lower electronic states (162 atoms): 222 s on one H100.", "HISS relaxation of the perfect supercell, and band edges in the primitive cell, in our DFT code (160 atoms): 24 s on one H200.", "r²SCAN in our DFT code: both charges' relaxations, the points of both curves, and the searches for lower electronic states (162 atoms): 1,361 s on 32 vCPUs (AMD EPYC 9755).", "r²SCAN relaxation of the perfect supercell, and band edges in the primitive cell, in our DFT code (160 atoms): 27 s on 32 vCPUs (AMD EPYC)."]}